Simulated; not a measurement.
{"formula": "CrAu6Ga", "space_group": "Fmmm", "property": "magnetic ground state among collinear orders", "method": {"name": "r²SCAN", "program": "dft", "known_error": "On metals of V to Ni other than oxides and halides in our tests, it told rightly whether a magnet has a net moment or is an antiferromagnet in 82 of 96, made strong magnets' net moments 14% too large on average, and gave moments to 13 of 22 that have no magnetic order. Its competing phases and elements may have used any of our builds. Put on one zero, their energies agreed within 0.13 meV per atom in nine of ten, but about one magnetic run in fifty ended in another state."}, "notes": ["The moments are spins alone, and a site's is that within a sphere whose radius is about 0.4 of its atom's shortest bond.", "The values with spin–orbit coupling rest on a further run, with no atom moved and the spins started along c. All the others leave it out.", "r²SCAN puts the magnetic metals Cr, Fe and Co too low in energy beside many of their compounds, so one that has been made can seem unstable, most of all where that element is among its competing phases.", "Plain r²SCAN's moments in the antiferromagnetic metals that we tested were about right where the measured ones are large, but 1 to 2 μB too high where those are about 2 μB or less. Plain r²SCAN also gives moments, small or large, to many metals that have no magnetic order."], "caution": "Some of these results are doubtful; see the notes after them.", "values": {"magnetic_order": "antiferromagnetic", "kind_of_order_is_decided_in_this_method": true, "net_moment_μB_per_formula_unit": 0.0, "site_moments_μB": {"Cr": [3.65, -3.65]}, "with_spin_orbit": {"sizes_of_spin_moments_μB": {"Cr": 3.64}}, "without_it_on_the_same_k_points": {"sizes_of_spin_moments_μB": {"Cr": 3.66}}, "list_of_orders": [{"order": "the ground state's order (spins opposed in half of the Cr–Cr pairs at 4.72 Å, half at 6.91 Å and none at 7.19 Å)", "energy_meV_per_magnetic_atom": -77}, {"order": "spins opposed in half of the Cr–Cr pairs at 4.72 Å, half at 6.91 Å and half at 7.19 Å", "energy_meV_per_magnetic_atom": -65}, {"order": "spins opposed in none of the Cr–Cr pairs at 4.72 Å, all at 6.91 Å and all at 7.19 Å", "energy_meV_per_magnetic_atom": -64}, {"order": "spins opposed in all of the Cr–Cr pairs at 4.72 Å, none at 6.91 Å and all at 7.19 Å", "energy_meV_per_magnetic_atom": -54}, {"order": "parallel spins", "energy_meV_per_magnetic_atom": 0}]}, "structure": {"cell": {"a": 6.05, "b": 7.238, "c": 12.431}, "sites": [["Cr", "4a", 0, 0, 0], ["Au", "8i", 0, 0, 0.2467], ["Au", "16j", 0.25, 0.25, 0.1177], ["Ga", "4b", 0, 0, 0.5]], "relaxed_in": "r²SCAN", "starting_structure": "a calculated one from the Alexandria database"}, "ground_state": {"method": "r²SCAN", "program": "dft", "energy_above_hull_meV_per_atom": 49}, "notes_on_the_results": {"notes": ["By their coarse meshes of k-points, the list's energies can be several meV off.", "Spins are opposed in half of the Cr–Cr pairs at 4.72 Å and in all at 6.05 Å. The spins form (100) layers 3.0 Å apart, two up and two down.", "This is the lowest state found from 14 collinear starts. The list's distances and energies, per Cr, are from rougher runs with fewer k-points, on one structure close to the final one. With the two compared states relaxed and with the full k-points, this state lies 78 meV per Cr below parallel spins. The list leaves out further states, from −34 up.", "In its magnetic order, a distortion shifts atoms by up to 0.02 Å, which is averaged out in the structure that is given."]}}